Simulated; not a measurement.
{"series": "Adatoms on Al(111) with Zr in a quarter of its top layer", "what_changes": "the adatom", "about": "These values are gathered from the members' own records, and the series may have further members that aren't given here. A pair of members is compared in the methods that have both. The methods disagree on it if two put it in opposite orders, each by more than any stated margin, and it's otherwise too close to tell if one is within that margin. Signs are counted likewise. A percentage is null where the mean size is within the margin. Agreement between methods doesn't show that they're right.", "quantities": [{"quantity": "barrier for hopping, in the easiest direction, in eV", "methods_and_checks": ["Plane-wave PAW in the DFT code. Sites and paths were searched on a learned potential that was corrected to each member's first method, and were converged in every semilocal one, while any hybrid's values are single points. A barrier for hopping is the highest saddle on the lowest route that was found from the adatom's lowest site to a copy of it, less that site's energy. On flat faces, mostly of metals, r²SCAN+rVV10's barriers have a median error of 26% against 87 measurements, which misses our mark of 20%. No strained, capped, alloyed or partly covered metal was among them."], "members": [{"member": "Al", "r²SCAN+rVV10": 0.216, "PBEsol": 0.148, "RPBE": 0.193}, {"member": "Co", "note": "Its own record lists a doubt, and the adatom is only metastable on the surface. A rearranged structure has an adsorption energy of -4.96 eV in r²SCAN+rVV10.", "r²SCAN+rVV10": 0.292, "PBEsol": 0.479, "RPBE": 0.362}, {"member": "Cu", "note": "Its own record lists a doubt, and the adatom is only metastable on the surface. A rearranged structure has an adsorption energy of -3.89 eV in r²SCAN+rVV10.", "r²SCAN+rVV10": 0.148, "PBEsol": 0.098, "RPBE": 0.09}, {"member": "Mo", "note": "Its own record lists a doubt, and the adatom is only metastable on the surface.", "r²SCAN+rVV10": 0.13, "RPBE": 0.162}], "agreement": {"margin": 0.02, "all methods": {"on_each_member's_sign": {"agree": 4, "disagree": 0}, "on_each_pair's_order": {"agree": 5, "disagree": 0, "too_close_to_tell": 1}}, "RPBE against r²SCAN+rVV10": {"on_each_member's_sign": {"agree": 4, "disagree": 0}, "on_each_pair's_order": {"agree": 5, "disagree": 0, "too_close_to_tell": 1}, "mean_difference": 0.00525, "mean_absolute_difference_as_percent_of_the_mean_size": 23.3, "mean_absolute_difference_in_changes_between_members_as_percent_of_their_mean_size": 79.2}, "PBEsol against r²SCAN+rVV10": {"on_each_member's_sign": {"agree": 3, "disagree": 0}, "on_each_pair's_order": {"agree": 3, "disagree": 0}, "mean_difference": 0.023, "mean_absolute_difference_as_percent_of_the_mean_size": 46.5, "mean_absolute_difference_in_changes_between_members_as_percent_of_their_mean_size": 177.1}}}, {"quantity": "adsorption energy, in eV", "methods_and_checks": ["Plane-wave PAW in the DFT code. Sites and paths were searched on a learned potential that was corrected to each member's first method, and were converged in every semilocal one, while any hybrid's values are single points. An adsorption energy is from the clean slab and the free atom, and is negative where the atom binds. Against 26 measured adsorption energies of metal atoms, nearly all on metals, r²SCAN+rVV10's median error is 26% (0.53 eV; always guessing the measured median gives 15%), and it binds too strongly in 21. That misses our mark of 10%."], "members": [{"member": "Al", "r²SCAN+rVV10": -2.789, "PBEsol": -2.859, "RPBE": -2.34}, {"member": "Co", "note": "Its own record lists a doubt, and the adatom is only metastable on the surface. A rearranged structure has an adsorption energy of -4.96 eV in r²SCAN+rVV10.", "r²SCAN+rVV10": -3.25, "PBEsol": -4.283, "RPBE": -3.046}, {"member": "Cu", "note": "Its own record lists a doubt, and the adatom is only metastable on the surface. A rearranged structure has an adsorption energy of -3.89 eV in r²SCAN+rVV10.", "r²SCAN+rVV10": -3.044, "PBEsol": -3.071, "RPBE": -2.338}, {"member": "Mo", "note": "Its own record lists a doubt, and the adatom is only metastable on the surface.", "r²SCAN+rVV10": -2.274, "PBEsol": -3.521, "RPBE": -2.209}, {"member": "W", "note": "Its own record lists a doubt, and the adatom is only metastable on the surface.", "r²SCAN+rVV10": -3.38, "PBEsol": -4.365, "RPBE": -3.268}], "agreement": {"margin": 0.02, "all methods": {"on_each_member's_sign": {"agree": 5, "disagree": 0}, "on_each_pair's_order": {"agree": 7, "disagree": 2, "too_close_to_tell": 1}}, "PBEsol against r²SCAN+rVV10": {"on_each_member's_sign": {"agree": 5, "disagree": 0}, "on_each_pair's_order": {"agree": 8, "disagree": 2}, "mean_difference": -0.672, "mean_absolute_difference_as_percent_of_the_mean_size": 22.8, "mean_absolute_difference_in_changes_between_members_as_percent_of_their_mean_size": 127.3}, "RPBE against r²SCAN+rVV10": {"on_each_member's_sign": {"agree": 5, "disagree": 0}, "on_each_pair's_order": {"agree": 9, "disagree": 0, "too_close_to_tell": 1}, "mean_difference": 0.307, "mean_absolute_difference_as_percent_of_the_mean_size": 10.4, "mean_absolute_difference_in_changes_between_members_as_percent_of_their_mean_size": 60.6}}}, {"quantity": "barrier for exchange with a surface atom, in eV", "methods_and_checks": ["Plane-wave PAW in the DFT code. Sites and paths were searched on a learned potential that was corrected to each member's first method, and were converged in every semilocal one, while any hybrid's values are single points. In an exchange the adatom takes a surface atom's place, and that atom becomes the adatom. On flat faces, mostly of metals, r²SCAN+rVV10's barriers have a median error of 26% against 87 measurements, which misses our mark of 20%. No strained, capped, alloyed or partly covered metal was among them."], "members": [{"member": "Mo", "note": "Its own record lists a doubt, and the adatom is only metastable on the surface.", "r²SCAN+rVV10": 0.21, "RPBE": 0.455}, {"member": "W", "note": "Its own record lists a doubt, and the adatom is only metastable on the surface."}]}]}